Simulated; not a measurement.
{"formula": "Y2Ni4Ga3Sn", "space_group": "P-4m2", "property": "Bader charges", "method": {"name": "r²SCAN, with Bader's analysis of the density", "program": "our DFT code", "known_error": "In our tests on over 100 crystals, our DFT code's and VASP's mean charges of an element differed by 0.01 e in the median, and by about 0.3 e at most, in perchlorates, where our DFT code's match a calculation with all the electrons."}, "notes": ["Sites are numbered by element in the order of the structure's list, and are given only where an element's atoms differ by 0.05 e or more.", "A Bader charge is not an oxidation state: in a salt it's usually smaller, and in an alloy it also counts how the atoms share the space.", "Our own script averages the atoms' charges, and gives any maximum of the density on a bond between two like atoms of a non-metal or metalloid to those atoms.", "Electrons between the atoms, as in an electride, count as an atom's unless the density has a maximum there.", "The values leave out spin–orbit coupling."], "caution": "The crystal's structure or ground state is in some doubt; see the notes after the results.", "structure": {"cell": {"a": 4.107, "c": 9.92}, "sites": [["Y", "2g", 0, 0.5, 0.2387], ["Ni", "1a", 0, 0, 0], ["Ni", "1b", 0.5, 0.5, 0], ["Ni", "2g", 0, 0.5, 0.6446], ["Ga", "1c", 0.5, 0.5, 0.5], ["Ga", "2g", 0, 0.5, 0.8796], ["Sn", "1d", 0, 0, 0.5]], "relaxed_in": "r²SCAN", "starting_structure": "a calculated one from the Alexandria database"}, "values": {"mean_charges_e": {"Y": 1.76, "Ni": -0.71, "Ga": -0.2, "Sn": -0.09}, "charges_of_unlike_sites_e": {"Ni1": -0.56, "Ni2": -0.56, "Ni3": -0.86, "Ga1": -0.08, "Ga2": -0.25}, "mean_basin_volumes_Å3": {"Y": 15.6, "Ni": 16.3, "Ga": 16.7, "Sn": 20.8}}, "ground_state": {"method": "r²SCAN", "program": "our DFT code", "energy_above_hull_meV_per_atom": 39, "magnetic_order": "ferromagnetic", "kind_of_order_is_decided_in_this_method": false}, "notes_on_the_results": {"notes": ["The remaining notes are on the crystal's structure and ground state.", "The magnetic order is undecided, since the lowest states are too close to rank with confidence. DFT often gives a metal weak moments that the real one lacks, so this one's may not be real."]}, "run_times": {"this_property": ["Our DFT code, r²SCAN single point with Bader charges (10 atoms, 576 k-points, spin-polarised): 47 s on 16 vCPUs (AMD EPYC)."]}}